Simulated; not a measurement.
{"formula": "Mg3In2Ga2", "space_group": "C2/m", "property": "plasma frequency and Fermi velocity", "method": {"name": "r²SCAN", "program": "The DFT code and BoltzTraP2 26.3.1", "known_error": "In our tests on 28 metals, its plasma frequencies missed the measured ones by 13% in the median and were mostly too high, most of all in the magnets Fe and FeSn, at 1.7 and 2.6 times the measured."}, "notes": ["BoltzTraP2 interpolated the bands from 8251 irreducible k-points. The sums over the Fermi surface are at 300 K, without spin–orbit coupling. The plasma frequency is Drude's, unscreened. All electrons are taken to have one mean free path λ, which isn't calculated. Correlations that make electrons heavier are left out."], "structure": {"cell": {"a": 13.518, "b": 3.177, "c": 7.306, "beta": 106.92}, "sites": [["Mg", "2a", 0, 0, 0], ["Mg", "4i", 0.2828, 0, 0.8347], ["In", "4i", 0.1111, 0, 0.4266], ["Ga", "4i", 0.4041, 0, 0.2341]], "relaxed_in": "r²SCAN", "starting_structure": "a calculated one from the Alexandria database"}, "values": {"plasma_frequency_eV": 6.66, "rms_fermi_velocity_1e5_m_per_s": 10.1, "resistivity_times_mean_free_path_1e-16_ohm_m2": 12.0, "lowest_plasma_frequency_eV": 4.99, "highest_plasma_frequency_eV": 7.4, "resistivity_times_mean_free_path_along_best_axis_1e-16_ohm_m2": 9.82, "resistivity_times_mean_free_path_along_worst_axis_1e-16_ohm_m2": 17.9}, "ground_state": {"method": "r²SCAN", "program": "dft", "energy_above_hull_meV_per_atom": 98, "magnetic_order": "none"}, "notes_on_the_results": {"notes": ["The plasma frequency is 7.40 eV along b, 7.30 at 3° from c and 4.99 at 3° from the normal to the bc plane, with a root mean square of 6.66. On their own k-mesh, these sums have 0.35 states per eV and atom at the Fermi level.", "The resistivity times λ is 9.82 × 10⁻¹⁶ Ω m² along b, 10.8 at 5° from c and 17.9 at 5° from the normal to the bc plane, with a harmonic mean of 12.0."]}, "run_times": {"this_property": ["r²SCAN single point with band energies, 11 runs (7 atoms, 288 k-points): from 6 s (bands at 144 k-points) to 54 s (bands at 2,871 k-points) on 16 vCPUs, summing to 3.4 min.", "BoltzTraP2, band interpolation and Boltzmann transport, 4 runs (7 atoms): from 12 s (5 bands, 144 irreducible k-points) to 45 s (6 bands, 2,871 irreducible k-points) on 4 vCPUs (Intel Xeon), summing to 92 s.", "BoltzTraP2, band interpolation and Boltzmann transport (7 atoms, 6 bands, 8,251 irreducible k-points): 3.2 min on 32 vCPUs (AMD EPYC).", "Together these used 2.7 vCPU-hours."]}}